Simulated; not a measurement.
{"formula": "Cu2MgTiSe4", "space_group": "I-42m", "property": "Seebeck coefficient against doping and temperature", "of": {"carriers": "electrons"}, "method": {"name": "Boltzmann equation at a constant relaxation time, on HSE06's bands with spin–orbit coupling, as our own script fitted them to its levels and r²SCAN's", "program": "The DFT code and BoltzTraP2 26.3.1", "known_error": "In our tests on 16 doped crystals with gaps under 1 eV in r²SCAN, it missed 66 measured coefficients by 20 μV/K in the median, and nine in ten by under 70."}, "notes": ["BoltzTraP2 interpolated the bands from 150 k-points that symmetry leaves distinct, and misses further points near the edges by about 2 meV.", "Each mass is that of one parabolic band with as many electrons and the same conductivity or Seebeck coefficient.", "The values without an axis are for grains of all orientations side by side.", "While one sign of carrier conducts, the coefficient depends on how the relaxation time changes with energy, and not on its length. The second set of values has scattering in proportion to the density of states, which in doped crystals missed measurements by more, nearly always falling short, and sometimes had the wrong sign.", "Doping only moves the Fermi level in the static crystal's bands, which is crude at 10²¹ per cm³. Phonon drag and polarons are left out, and whether the crystal can be so doped or so heated isn't calculated.", "The remaining notes are on the crystal's structure and ground state.", "r²SCAN puts Cu's and Ag's filled d levels too high, so such a compound's gap is typically 0.6 to 1.1 eV too narrow, and can close."], "caution": "Some of these results are doubtful; see the notes after them.", "structure": {"cell": {"a": 5.737, "c": 11.089}, "sites": [["Cu", "4d", 0, 0.5, 0.25], ["Mg", "2a", 0, 0, 0], ["Ti", "2b", 0, 0, 0.5], ["Se", "8i", 0.2377, 0.2377, 0.3691]], "relaxed_in": "r²SCAN", "starting_structure": "a calculated one from the Alexandria database"}, "values": {"net_doping_per_cm3": [1e+18, 1e+19, 1e+20, 1e+21], "seebeck_coefficient_microvolt_per_K": {"300 K": [-518, -324, -163, -69], "600 K": [-658, -461, -274, -128], "900 K": [-734, -536, -342, -168]}, "seebeck_coefficient_with_scattering_by_density_of_states_microvolt_per_K": {"300 K": [-423, -230, -71, -6], "600 K": [-544, -347, -162, -33], "900 K": [-623, -425, -232, -71]}, "seebeck_coefficient_by_axis_microvolt_per_K": {"a": {"300 K": [-536, -343, -181, -79], "600 K": [-679, -482, -293, -137], "900 K": [-747, -549, -354, -173]}, "c": {"300 K": [-501, -307, -143, -49], "600 K": [-631, -434, -247, -111], "900 K": [-714, -516, -323, -158]}}, "conductivity_over_relaxation_time_1e18_per_ohm_m_s": {"300 K": [0.028, 0.28, 2.5, 17], "600 K": [0.021, 0.2, 1.9, 15], "900 K": [0.015, 0.15, 1.5, 12]}, "conductivity_over_relaxation_time_by_axis_1e18_per_ohm_m_s": {"a": {"300 K": [0.02, 0.2, 1.9, 16], "600 K": [0.017, 0.17, 1.7, 15], "900 K": [0.014, 0.14, 1.4, 12]}, "c": {"300 K": [0.045, 0.43, 3.6, 18], "600 K": [0.027, 0.27, 2.4, 15], "900 K": [0.018, 0.18, 1.7, 13]}}, "undoped_seebeck_coefficient_microvolt_per_K": {"900 K": -24}, "undoped_seebeck_coefficient_with_scattering_by_density_of_states_microvolt_per_K": {"900 K": -560}, "undoped_seebeck_coefficient_by_axis_microvolt_per_K": {"a": {"900 K": 112}, "c": {"900 K": -333}}, "undoped_conductivity_over_relaxation_time_1e18_per_ohm_m_s": {"900 K": 0.00028}, "undoped_conductivity_over_relaxation_time_by_axis_1e18_per_ohm_m_s": {"a": {"900 K": 0.00029}, "c": {"900 K": 0.00026}}, "undoped_carriers_of_each_sign_per_cm3": {"900 K": 9700000000000000.0}, "fermi_level_above_the_conduction_band_bottom_eV": {"300 K": [-0.08, -0.02, 0.05, 0.19], "600 K": [-0.25, -0.13, 0.0, 0.16], "900 K": [-0.45, -0.27, -0.09, 0.11]}, "conductivity_mass_in_electron_masses": {"300 K": [1.0, 1.0, 1.1, 1.7], "600 K": [1.4, 1.4, 1.5, 1.9], "900 K": [1.8, 1.9, 1.9, 2.3]}, "seebeck_mass_in_electron_masses": {"300 K": [1.2, 1.2, 1.5, 2.4], "600 K": [1.8, 1.8, 1.9, 2.5], "900 K": [2.2, 2.2, 2.2, 2.4]}, "highest_power_factor_over_relaxation_time_1e10_W_per_m_K2_s": {"300 K": 8.0, "600 K": 24, "900 K": 35}, "doping_at_that_power_factor_per_cm3": {"300 K": 1e+21, "600 K": 1e+21, "900 K": 1e+21}, "seebeck_coefficient_at_that_power_factor_microvolt_per_K": {"300 K": -69, "600 K": -128, "900 K": -168}, "with_a_coefficient_of_at_least_100_microvolt_per_K": {"highest_power_factor_over_relaxation_time_1e10_W_per_m_K2_s": {"300 K": 7.8}, "doping_at_that_power_factor_per_cm3": {"300 K": 4e+20}, "seebeck_coefficient_at_that_power_factor_microvolt_per_K": {"300 K": -100}}, "gap_of_these_bands_eV": 1.71}, "ground_state": {"method": "r²SCAN", "program": "dft", "energy_above_hull_meV_per_atom": 73, "magnetic_order": "none"}, "notes_on_the_results": {"notes": ["The bands are r²SCAN's, corrected by a fit to HSE06's own levels at 48 k-points. Near the edges the fit misses a point that is left out of it by about 10 meV, on average.", "The bands have a gap of 1.71 eV, against a gap of 0.86 eV in r²SCAN with spin–orbit coupling.", "Within 0.3 eV of their bottom, the conduction bands have minima at the zone-boundary point k = (0, 0, 1) (one valley), at Γ (one valley, 0.06 eV higher) and at the zone-boundary point k = (0, 0, 1) (one valley, 0.23 eV higher). Here k is in the reciprocal axes of the conventional cell. Valleys with a barrier of under 15 meV between them count as one.", "The undoped values hang on the gap, and the coefficient above all on the assumption that electrons and holes have the same relaxation time. At 900 K they hold only for a perfect crystal, since a real one's defects can outnumber so few carriers. At 900 K the coefficient can be tens of μV/K off, since the sums count no state over 18 kT from the Fermi level. At 300 and 600 K the gap is too wide for the sums to give them.", "The highest power factor is sought among the dopings of 10¹⁷ to 10²¹ per cm³ that give the coefficient the carriers' own sign, and leave the Fermi level within 0.5 eV of the gap. At 300, 600 and 900 K it is still rising at one of those limits. At 300 K its coefficient is under 100 μV/K in size, so the carriers' own conduction of heat would leave a poor thermoelectric."]}, "run_times": {"this_property": ["r²SCAN+SOC single point with band energies, 5 runs (8 atoms, 5×5×5 k-mesh): from 13 s (bands at 27 k-points) to 49 s (bands at 97 k-points) on 16 vCPUs (Intel Xeon), summing to 2.1 min.", "r²SCAN+SOC single point with band energies (8 atoms, 5×5×5 k-mesh, bands at 6 k-points): 37 s on 4 vCPUs (Intel Xeon).", "Gaussian-process model of a hybrid's correction to the bands, 4 runs: 1 to 3 s each on 4 vCPUs (AMD EPYC), summing to 7 s.", "HSE06+SOC single point with band energies, 3 runs (8 atoms, 3×3×3 k-mesh, light settings): from 2.1 min (bands at 12 k-points) to 4.7 min (bands at 18 k-points) on 16 vCPUs (Intel Xeon), summing to 9.6 min.", "BoltzTraP2, band interpolation and Boltzmann transport (8 atoms, 20 bands, 150 irreducible k-points): 6 s on 4 vCPUs (AMD EPYC).", "BoltzTraP2, band interpolation and search for valleys (8 atoms, 20 bands, 150 irreducible k-points): 2 s on 4 vCPUs (AMD EPYC).", "Together these used 3.2 vCPU-hours."]}}